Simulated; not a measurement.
{"film": "amorphous InGaZnO₄ of low density (4.75 g/cm³)", "defect": "one added H", "series": "Added H atoms in amorphous InGaZnO₄ of low density (4.75 g/cm³), from site to site", "method": "Plane-wave PAW DFT in our DFT code, at the one k-point (¼, ¼, ¼) and at the film's own fixed lattice. r²SCAN found the structures, with the middle of a smooth cutoff at 330 eV in the searches and then at 540 eV. HSE06, DD-PBE0 and HISS are single points at those structures, at 510 eV. DD-PBE0 has 1/ε∞ = 0.337 of exact exchange, by the film's calculated ε∞, and HISS is a double range-separated hybrid. An even number of electrons was relaxed without spin, and then tested for a lower magnetic state in r²SCAN, but in the hybrids only at saddles with a narrow gap. \"HSE06, relaxed\" is no single point, but has each structure converged again in HSE06. At each charge DFT relaxed starting structures about the site, and for a full shell that stayed there a learned potential proposed more. The lowest form at the site was taken, which needn't be the lowest in the cell. Where hops were searched, it then settled, step by step, into any lower minimum that it reaches with its electrons kept, either over less than 0.2 eV or, if that minimum is no hop away, by a way no higher than its lowest hop. Values are for the settled form unless they say otherwise. H was searched throughout one sphere, of radius 3.5 Å about an O, so its forms lie at different places. At +1 it's a hydroxyl. At −1 it was searched as H⁻ on metal, and separately as a hydroxyl beside two electrons that metals trap within 4.2 Å of the H, and a level takes the lower of those in each method unless it says otherwise. That second search mostly began by drawing two metals together as the O between them made way. It had no learned potential, hops or settling, so how fast its form arises is unknown, and charge 0 wasn't started from it. A hop moves an O or H by over 1.5 Å to another site, or changes what an H is bonded to. It keeps any trapped electrons at every minimum and saddle on its way, and in r²SCAN has a barrier back of at least 0.15 eV. Its barrier is r²SCAN's highest saddle over the start, with no zero-point energy or correction for images. Where it has several, those within 0.1 eV of that one were tested too, and some lower ones, as where its prefactor is large. Its rate adds the waiting time over any of them that lengthens the wait by a quarter or more in some method. An untested one may still be the slowest. A rate is along that one way, and counts no time in any minimum but the start. A hop's end may fall further. A single hop may be undone, so these aren't the activation energies of diffusion. Climbing-image nudged elastic bands (NEBs) ran towards the likeliest neighbouring minima. A saddle was sought at each hump, and any that converged was relaxed down both sides, until saddles, or NEBs with no hump, joined the two ends, or a few rounds had run. The lowest hops found are given, with each sort of end in turn. Rates are from harmonic transition-state theory with quantum modes and no thermal expansion, times Skodje and Truhlar's tunnelling factor for a parabolic barrier. A prefactor is one saddle's rate divided by exp(−barrier/kT), so it includes the zero-point energy, which the barrier leaves out. Every method's rate has r²SCAN's prefactor, in which any other mode within 15 cm⁻¹ of zero counts as 15. The modes are the whole cell's, at the lower cutoff. Structures and charges are r²SCAN's. In, Ga and Zn count as bonded to O within 2.65, 2.35 and 2.5 Å, and to H within 2.45, 2.2 and 2.25. A bond to O is broken or made if it passes that by 0.15 Å on both sides. Coordinates are in Å from the O, the vacant site, the H or the middle of two H.", "film's_making": "The film is modelled by 8 cubic, periodic and stoichiometric cells of 168 atoms, with no surface and no hydrogen of their own. A learned potential cooled each from a melt, at 10 K/ps from 1,900 to 700 K, in a swollen box that it then released, which left it less dense, with wider voids. r²SCAN relaxed the cells to zero pressure, though a cube keeps a shear stress of about 1 GPa, and aged them: it put a vacancy (neutral, and +2) or a proton at each O, or a hydride beside each metal atom, relaxed, undid that and relaxed again, and kept any form that was over 0.04 eV lower with no O–O or metal–metal bond. A wider search can still find lower ones. A sputtered or ALD film isn't made so, and its structure may differ.", "known_errors": "At 34 sites r²SCAN's search was repeated with twice the effort and another seed. Of their 50 lowest barriers, 37 stayed within 0.05 eV. The rest moved by a median of 24%, and three several-fold, mostly as the defect began in another form. At the full cutoff and with opposite finite differences, 12 hops' r²SCAN prefactors moved by 0.08 of a decade (root mean square; 20%), but the harmonic approximation itself wasn't tested. Converged again in cells eight times as large, in r²SCAN at the lower cutoff, 61 barriers moved by 0.10 eV (root mean square; 12% of their mean), and most where the defect rearranges the film widely. Nine more had saddles whose filled level lay over r²SCAN's conduction edge or within 0.3 eV of it, and at least four of those ionised. Even with their electrons kept at the defect, the nine fell by 25% on average (17% in HSE06 at those structures), and two by over 75%. At the same structures, 31 r²SCAN barriers differed in VASP by 0.05 eV (root mean square; 6%). Against the RPA at the same structures, 36 barriers of defects with H were on average 12% lower in r²SCAN, and 7 to 8% in HSE06 and DD-PBE0, while HISS's scattered by 12%. For 24 of bare vacancies, the root mean square difference was 5% in HSE06 and DD-PBE0, 10% in r²SCAN and 14% in HISS. ", "lab_check": "We found no measurement of single hops in a film, or of H⁻'s, so only H⁺'s long-range diffusion was tested. For H⁺ in crystalline In₂O₃, HSE06's diffusivity at 450 °C was 6 times the measured one, within our bar of 30 times, but its activation energy was 44% (0.21 eV) too high, which misses our bar of 25%. In amorphous InGaZnO₄, HSE06's diffusivity (a geometric mean of eight cells) was off from four measured ones by a factor of 12 (from the logarithms' root mean square), within the bar of 30, being about 12 times too low at 100 °C and 19 times too high at 400. Its activation energy was 54% (0.44 eV) over the slope through those four, which misses the bar of 25%, and the other methods' were 46 to 68% over. The search was widened after the first comparison, in which HSE06 had a factor of 14 and 61%. The four are from one study, by way of a later paper's figure, of films rich in H whose ratio we took to be 1:1:1, and don't lie on one line: deuterium's slope up to 200 °C is 0.89 eV, and H's from 300 °C is 1.29. In crystalline ZnO, where we set no bar as measured slopes disagree, HSE06's diffusivity at 300 °C was about 85 times two measured ones, which traps may lower. Models of films' anneals and transistors' drift that were built on like calculations have missed their tests against measurements.", "cell": {"atoms": "In24 Ga24 Zn24 O96", "side_Å": 13.84, "film's_density_g/cm³": 4.75}, "site": "cell 6, site 164, an O that was chosen at random, apart from its cell's others", "charges": [{"charge": "+1", "start": {"hydrogen_is": "a hydroxyl", "hydrogen": [{"nearest_O_Å": 1.005, "next_O_Å": 1.61, "between_those_O_Å": 2.57, "nearest_O's_metals": "In at 2.20 Å (6 O), In at 2.22 Å (5 O), In at 2.22 Å (6 O)", "Bader_charge_e": 0.64}]}, "search": "17 relaxations at neighbouring places, 29 NEBs and 33 saddles, after pooling with another search in this cell", "hops": [{"hop": "the proton moves to another O", "saddles_on_the_way": 3, "H_moves_Å": [1.43], "film's_change": {"furthest_move": "Zn by 1.39 Å", "move_over_0.5_Å": "3 Zn, 5 O and 1 Ga", "bonds_broken": "1 In–O and 3 Zn–O", "bonds_made": "1 Ga–O and 4 Zn–O"}, "saddle": {"its_unstable_mode_moves_most": "H", "hydrogen": [{"nearest_O_Å": 1.17, "next_O_Å": 1.36, "between_those_O_Å": 2.53, "nearest_O's_metals": "Ga at 1.96 Å (4 O), Zn at 1.98 Å (3 O), Ga at 2.11 Å (4 O)", "Bader_charge_e": 0.62}], "atoms_within_3.5_Å_of_the_moving_H_xyz": "H 0.00 0.00 0.00; O -0.25 -0.34 -1.09; O 0.41 0.51 1.20; Zn 1.34 0.46 -1.98; O 0.29 -2.37 0.70; Ga -0.30 -2.30 -1.06; O 0.84 2.24 -1.32; In -1.39 1.43 2.03; In 1.58 2.27 0.73; Ga -1.79 0.51 -2.25; O -2.79 0.42 0.93; O -0.42 3.15 1.08; Ga 2.10 -2.34 1.30; In 0.98 -0.10 3.32", "imaginary_wavenumber_cm⁻¹": 840}, "end": {"hydrogen_is": "a hydroxyl", "hydrogen": [{"nearest_O_Å": 0.99, "next_O_Å": 1.87, "between_those_O_Å": 2.86, "nearest_O's_metals": "Ga at 1.91 Å (4 O), Ga at 1.97 Å (4 O)", "Bader_charge_e": 0.64}]}, "end_over_the_start_eV": {"r²SCAN": 0.35, "HSE06": 0.37, "DD-PBE0": 0.37, "HISS": 0.44, "HSE06, relaxed": 0.36}, "barrier_eV": {"r²SCAN": 0.77, "HSE06": 0.87, "DD-PBE0": 0.92, "HISS": 1.03, "HSE06, relaxed": 0.87}, "barrier's_range_across_methods": {"eV": 0.26, "percent_of_their_mean": 29}, "zero-point_change_eV": -0.15, "other_saddles_that_slow_it": [{"over_r²SCAN's_highest_eV": {"r²SCAN": -0.02, "HSE06": -0.06, "DD-PBE0": -0.09, "HISS": -0.1}, "imaginary_wavenumber_cm⁻¹": 66, "zero-point_change_eV": -0.02, "prefactor_THz": {"100 °C": 4.1, "250 °C": 3.9, "400 °C": 3.9}}], "rates": {"100 °C": {"prefactor_THz": 260.0, "log10_of_the_rate_per_second": {"r²SCAN": 2.5, "HSE06": 1.6, "DD-PBE0": 1.3, "HISS": 0.0, "HSE06, relaxed": 1.6}, "range_in_decades": 2.5, "H's_rate_over_D's": 1.0}, "250 °C": {"prefactor_THz": 95.0, "log10_of_the_rate_per_second": {"r²SCAN": 5.4, "HSE06": 4.7, "DD-PBE0": 4.5, "HISS": 3.6, "HSE06, relaxed": 4.7}, "range_in_decades": 1.8, "H's_rate_over_D's": 1.0}, "400 °C": {"prefactor_THz": 57.0, "log10_of_the_rate_per_second": {"r²SCAN": 7.0, "HSE06": 6.4, "DD-PBE0": 6.2, "HISS": 5.5, "HSE06, relaxed": 6.4}, "range_in_decades": 1.4, "H's_rate_over_D's": 1.0}}, "notes": ["Its rates, and H's over D's (in r²SCAN), count the other saddle given too, while the barrier and the prefactor beside them are those of r²SCAN's highest alone. A height over it is from single points at both saddles, as the search left them, with spin tested only at a narrow gap. Relaxed HSE06 takes HSE06's."]}, {"hop": "the proton moves to another O", "saddles_on_the_way": 3, "at_the_highest": "H turns on its O", "H_moves_Å": [2.88], "film's_change": {"furthest_move": "Zn by 0.92 Å", "move_over_0.5_Å": "1 Zn, 5 O and 1 Ga", "bonds_broken": "2 In–O", "bonds_made": "2 Ga–O and 2 Zn–O"}, "saddle": {"its_unstable_mode_moves_most": "H", "hydrogen": [{"nearest_O_Å": 0.978, "next_O_Å": 1.91, "between_those_O_Å": 2.72, "nearest_O's_metals": "In at 2.20 Å (6 O), In at 2.29 Å (5 O), In at 2.45 Å (5 O)", "Bader_charge_e": 0.58}], "atoms_within_3.5_Å_of_the_moving_H_xyz": "H 0.00 0.00 0.00; O -0.92 0.29 -0.15; O 1.52 0.55 1.00; In -0.99 -0.65 1.94; In -0.10 2.13 -1.03; O 0.46 -2.04 1.27; Ga 0.28 -2.62 -0.44; O 1.55 1.15 -1.99; In 2.69 -0.08 -0.69; O 1.52 -1.79 -1.54; O -1.52 -2.60 -1.07; In 2.23 -0.94 2.32; O 0.66 3.24 0.59; In -3.17 1.09 0.40; Ga 2.14 2.29 1.32; O -2.39 0.91 2.28", "imaginary_wavenumber_cm⁻¹": 395}, "end": {"hydrogen_is": "a hydroxyl", "hydrogen": [{"nearest_O_Å": 0.98, "next_O_Å": 1.84, "between_those_O_Å": 2.79, "nearest_O's_metals": "Ga at 2.05 Å (5 O), In at 2.17 Å (6 O), In at 2.21 Å (6 O)", "Bader_charge_e": 0.59}]}, "end_over_the_start_eV": {"r²SCAN": 0.71, "HSE06": 0.73, "DD-PBE0": 0.71, "HISS": 0.77, "HSE06, relaxed": 0.73}, "barrier_eV": {"r²SCAN": 1.03, "HSE06": 1.03, "DD-PBE0": 1.0, "HISS": 1.05, "HSE06, relaxed": 1.03}, "barrier's_range_across_methods": {"eV": 0.04, "percent_of_their_mean": 4}, "zero-point_change_eV": -0.03, "other_saddles_that_slow_it": [{"over_r²SCAN's_highest_eV": {"r²SCAN": -0.05, "HSE06": -0.02, "DD-PBE0": 0.02, "HISS": 0.05}, "imaginary_wavenumber_cm⁻¹": 706, "zero-point_change_eV": -0.13, "prefactor_THz": {"100 °C": 160.0, "250 °C": 63.0, "400 °C": 39.0}}], "rates": {"100 °C": {"prefactor_THz": 20.0, "log10_of_the_rate_per_second": {"r²SCAN": -0.6, "HSE06": -0.7, "DD-PBE0": -0.3, "HISS": -1.0, "HSE06, relaxed": -0.6}, "range_in_decades": 0.7, "H's_rate_over_D's": 1.3}, "250 °C": {"prefactor_THz": 19.0, "log10_of_the_rate_per_second": {"r²SCAN": 3.3, "HSE06": 3.3, "DD-PBE0": 3.5, "HISS": 2.9, "HSE06, relaxed": 3.3}, "range_in_decades": 0.5, "H's_rate_over_D's": 1.3}, "400 °C": {"prefactor_THz": 20.0, "log10_of_the_rate_per_second": {"r²SCAN": 5.5, "HSE06": 5.4, "DD-PBE0": 5.6, "HISS": 5.1, "HSE06, relaxed": 5.5}, "range_in_decades": 0.4, "H's_rate_over_D's": 1.4}}, "notes": ["Its rates, and H's over D's (in r²SCAN), count the other saddle given too, while the barrier and the prefactor beside them are those of r²SCAN's highest alone. A height over it is from single points at both saddles, as the search left them, with spin tested only at a narrow gap. Relaxed HSE06 takes HSE06's."]}, {"hop": "the proton moves to another O", "saddles_on_the_way": 2, "H_moves_Å": [3.12], "film's_change": {"furthest_move": "O by 0.95 Å", "move_over_0.5_Å": "5 O, 1 Zn and 1 Ga", "bonds_broken": "2 In–O", "bonds_made": "1 Ga–O and 2 Zn–O"}, "saddle": {"its_unstable_mode_moves_most": "H", "hydrogen": [{"nearest_O_Å": 1.205, "next_O_Å": 1.24, "between_those_O_Å": 2.44, "nearest_O's_metals": "In at 2.17 Å (6 O), In at 2.19 Å (6 O), In at 2.22 Å (5 O)", "Bader_charge_e": 0.6}], "atoms_within_3.5_Å_of_the_moving_H_xyz": "H 0.00 0.00 0.00; O -0.75 0.68 0.66; O 0.86 -0.66 -0.60; Ga 0.49 -2.13 0.46; Zn 0.00 0.22 -2.42; In 0.24 2.50 -0.07; In -0.51 -0.07 2.68; O 1.80 0.95 1.93; O 1.95 1.67 -1.18; O 0.79 -1.73 2.20; O -1.21 -2.64 -0.17; In 2.88 0.38 0.15; O -1.77 -0.52 -2.27; O -0.56 2.20 -2.05; In -2.78 1.42 1.18", "imaginary_wavenumber_cm⁻¹": 781}, "end": {"hydrogen_is": "a hydroxyl", "hydrogen": [{"nearest_O_Å": 0.978, "next_O_Å": 2.14, "between_those_O_Å": 3.08, "nearest_O's_metals": "Ga at 1.96 Å (4 O), Zn at 2.07 Å (4 O), In at 2.44 Å (6 O)", "Bader_charge_e": 0.6}]}, "end_over_the_start_eV": {"r²SCAN": 0.78, "HSE06": 0.75, "DD-PBE0": 0.75, "HISS": 0.83, "HSE06, relaxed": 0.74}, "barrier_eV": {"r²SCAN": 1.3, "HSE06": 1.37, "DD-PBE0": 1.44, "HISS": 1.56, "HSE06, relaxed": 1.36}, "barrier's_range_across_methods": {"eV": 0.26, "percent_of_their_mean": 18}, "zero-point_change_eV": -0.17, "rates": {"100 °C": {"prefactor_THz": 6500.0, "log10_of_the_rate_per_second": {"r²SCAN": -1.8, "HSE06": -2.7, "DD-PBE0": -3.6, "HISS": -5.3, "HSE06, relaxed": -2.5}, "range_in_decades": 3.5, "H's_rate_over_D's": 3.7}, "250 °C": {"prefactor_THz": 1800.0, "log10_of_the_rate_per_second": {"r²SCAN": 2.7, "HSE06": 2.1, "DD-PBE0": 1.4, "HISS": 0.2, "HSE06, relaxed": 2.2}, "range_in_decades": 2.5, "H's_rate_over_D's": 2.5}, "400 °C": {"prefactor_THz": 1000.0, "log10_of_the_rate_per_second": {"r²SCAN": 5.2, "HSE06": 4.7, "DD-PBE0": 4.3, "HISS": 3.3, "HSE06, relaxed": 4.8}, "range_in_decades": 1.9, "H's_rate_over_D's": 2.1}}, "notes": ["Its prefactor is unusually large, as the modes are much softer at the saddle. The harmonic rate may be too high, or another of its saddles may limit it."]}, {"hop": "the proton moves to another O", "saddles_on_the_way": 2, "H_moves_Å": [3.63], "film's_change": {"furthest_move": "O by 0.99 Å", "move_over_0.5_Å": "3 O, 1 Zn, 1 Ga and 1 In", "bonds_broken": "2 In–O", "bonds_made": "1 Ga–O and 2 Zn–O"}, "saddle": {"its_unstable_mode_moves_most": "H", "hydrogen": [{"nearest_O_Å": 1.22, "next_O_Å": 1.24, "between_those_O_Å": 2.41, "nearest_O's_metals": "In at 2.14 Å (6 O), In at 2.19 Å (5 O), In at 2.26 Å (5 O)", "Bader_charge_e": 0.59}], "atoms_within_3.5_Å_of_the_moving_H_xyz": "H 0.00 0.00 0.00; O -0.78 0.93 -0.14; O 0.55 -0.95 0.57; In -0.85 0.00 1.91; Ga 0.52 -2.02 -0.89; O 1.99 1.32 0.82; O -1.30 -2.05 -1.39; In 0.20 2.59 -1.06; O 1.83 -1.21 -1.92; In 2.90 0.44 -0.88; O -2.28 -1.47 1.68; In -2.83 1.65 0.15; O 1.86 1.75 -2.14; O 0.66 0.13 3.26; In 2.63 -0.07 2.20", "imaginary_wavenumber_cm⁻¹": 1007}, "end": {"hydrogen_is": "a hydroxyl", "hydrogen": [{"nearest_O_Å": 0.977, "next_O_Å": 2.03, "between_those_O_Å": 2.96, "nearest_O's_metals": "Ga at 1.87 Å (4 O), In at 2.32 Å (6 O)", "Bader_charge_e": 0.58}]}, "end_over_the_start_eV": {"r²SCAN": 0.54, "HSE06": 0.54, "DD-PBE0": 0.51, "HISS": 0.56, "HSE06, relaxed": 0.53}, "barrier_eV": {"r²SCAN": 1.46, "HSE06": 1.48, "DD-PBE0": 1.47, "HISS": 1.54, "HSE06, relaxed": 1.46}, "barrier's_range_across_methods": {"eV": 0.08, "percent_of_their_mean": 6}, "zero-point_change_eV": -0.11, "rates": {"100 °C": {"prefactor_THz": 1100.0, "log10_of_the_rate_per_second": {"r²SCAN": -4.7, "HSE06": -4.9, "DD-PBE0": -4.9, "HISS": -5.8, "HSE06, relaxed": -4.7}, "range_in_decades": 1.1, "H's_rate_over_D's": 4.3}, "250 °C": {"prefactor_THz": 340.0, "log10_of_the_rate_per_second": {"r²SCAN": 0.5, "HSE06": 0.3, "DD-PBE0": 0.3, "HISS": -0.3, "HSE06, relaxed": 0.4}, "range_in_decades": 0.8, "H's_rate_over_D's": 2.7}, "400 °C": {"prefactor_THz": 200.0, "log10_of_the_rate_per_second": {"r²SCAN": 3.4, "HSE06": 3.2, "DD-PBE0": 3.3, "HISS": 2.8, "HSE06, relaxed": 3.4}, "range_in_decades": 0.6, "H's_rate_over_D's": 2.2}}}], "notes": ["The search ended while the defect was still finding lower forms, so few of this one's hops were tried."]}, {"charge": "−1", "start": {"hydrogen_is": "H on metal", "hydrogen": [{"nearest_O_Å": 2.549, "its_metals": "Ga at 1.55 Å (4 O)", "Bader_charge_e": -0.37}]}, "search": "43 relaxations at neighbouring places, 22 NEBs and 34 saddles", "ionising": "It can give electrons to the conduction band, as it becomes a hydroxyl. In r²SCAN the lowest such way found has its top 0.99 eV over the start. That is only an upper bound, and has no rate, since the band lies well over its true edge at this k-point. That way is lower than any hop that was found at this charge, so in r²SCAN it would probably ionise first.", "hops": [{"hop": "H moves among the metals", "saddles_on_the_way": 1, "H_moves_Å": [2.96], "film's_change": {"furthest_move": "O by 2.33 Å", "move_over_0.5_Å": "3 O", "bonds_broken": "2 In–O", "bonds_made": "1 Zn–O"}, "saddle": {"its_unstable_mode_moves_most": "H", "hydrogen": [{"nearest_O_Å": 2.336, "its_metals": "Ga at 1.64 Å (4 O)", "Bader_charge_e": -0.46}], "atoms_within_3.5_Å_of_the_moving_H_xyz": "H 0.00 0.00 0.00; Ga -0.58 -1.25 0.90; O -2.25 -0.61 0.20; O 1.90 0.98 -1.01; Zn 2.35 -0.69 0.20; O 1.25 -1.33 1.65; Ga 0.53 0.90 -2.28; In -1.94 1.71 -0.15; O -1.11 1.66 -2.02; O 0.32 -0.83 -2.82; O 1.21 1.69 2.11; Ga 2.31 1.89 0.53; O -1.25 -0.78 2.68; In 0.82 0.04 3.25; O -0.55 -3.20 0.84; O 2.50 -2.17 -1.02", "imaginary_wavenumber_cm⁻¹": 249}, "end": {"hydrogen_is": "H on metal", "hydrogen": [{"nearest_O_Å": 2.539, "its_metals": "In at 1.75 Å (4 O)", "Bader_charge_e": -0.39}]}, "end_over_the_start_eV": {"r²SCAN": 0.25, "HSE06": 0.17, "DD-PBE0": 0.13, "HISS": 0.13, "HSE06, relaxed": 0.17}, "barrier_eV": {"r²SCAN": 1.11, "HSE06": 1.17, "DD-PBE0": 1.25, "HISS": 1.39, "HSE06, relaxed": 1.17}, "barrier's_range_across_methods": {"eV": 0.28, "percent_of_their_mean": 23}, "repeats": [{"method": "Exact exchange with RPA correlation in our DFT code, on r²SCAN's orbitals, with a screening cutoff of 200 eV and at the same k-point and structures. The program warns of so coarse a mesh, but in one InGaZnO₄ cell a 2×2×2 one moved a level and two barriers by under 0.01 eV (about 1% of a barrier).", "barrier_eV": 1.16}], "zero-point_change_eV": -0.07, "rates": {"100 °C": {"prefactor_THz": 39.0, "log10_of_the_rate_per_second": {"r²SCAN": -1.5, "HSE06": -2.3, "DD-PBE0": -3.3, "HISS": -5.2, "HSE06, relaxed": -2.3}, "range_in_decades": 3.7, "H's_rate_over_D's": 1.4}, "250 °C": {"prefactor_THz": 27.0, "log10_of_the_rate_per_second": {"r²SCAN": 2.7, "HSE06": 2.1, "DD-PBE0": 1.4, "HISS": 0.0, "HSE06, relaxed": 2.1}, "range_in_decades": 2.7, "H's_rate_over_D's": 1.3}, "400 °C": {"prefactor_THz": 23.0, "log10_of_the_rate_per_second": {"r²SCAN": 5.0, "HSE06": 4.6, "DD-PBE0": 4.0, "HISS": 2.9, "HSE06, relaxed": 4.6}, "range_in_decades": 2.1, "H's_rate_over_D's": 1.3}}}, {"hop": "from H on metal to a hydroxyl", "saddles_on_the_way": 1, "H_moves_Å": [2.18], "film's_change": {"furthest_move": "O by 0.86 Å", "move_over_0.5_Å": "2 O", "bonds_broken": "1 In–O and 1 Ga–O"}, "saddle": {"its_unstable_mode_moves_most": "H", "hydrogen": [{"nearest_O_Å": 1.303, "next_O_Å": 3.03, "between_those_O_Å": 3.67, "nearest_O's_metals": "Zn at 2.02 Å (4 O), In at 2.13 Å (5 O), In at 2.27 Å (6 O)", "its_metals": "Ga at 1.96 Å (3 O), In at 2.30 Å (5 O)", "Bader_charge_e": 0.15}], "atoms_within_3.5_Å_of_the_moving_H_xyz": "H 0.00 0.00 0.00; O -0.85 -0.73 -0.67; Ga 1.04 0.56 1.56; In 0.21 -2.26 0.37; Zn -2.22 0.06 0.60; O 1.47 -1.74 1.99; O -2.45 1.85 -0.30; O 2.16 1.22 -1.90; O -1.98 -0.07 2.52; O 0.72 2.46 2.02; O -1.50 -2.73 1.53; In -1.86 -1.47 -2.56", "imaginary_wavenumber_cm⁻¹": 1393}, "end": {"hydrogen_is": "a hydroxyl", "hydrogen": [{"nearest_O_Å": 0.971, "next_O_Å": 2.32, "between_those_O_Å": 2.77, "nearest_O's_metals": "Zn at 2.07 Å (4 O), In at 2.20 Å (6 O), In at 2.29 Å (5 O)", "Bader_charge_e": 0.58}], "trapped_electrons": {"of_the_highest_filled_level": "Ga with 3 O has 27% (and gains 0.80 e), In with 5 O has 11% (and gains 0.26 e)", "closest_of_those_metals": "Ga–In at 2.77 Å, against 3.53 in the perfect film"}}, "end_over_the_start_eV": {"r²SCAN": 0.19, "HSE06": 0.12, "DD-PBE0": 0.22, "HISS": 0.31, "HSE06, relaxed": 0.11}, "barrier_eV": {"r²SCAN": 1.18, "HSE06": 1.23, "DD-PBE0": 1.38, "HISS": 1.5, "HSE06, relaxed": 1.22}, "barrier's_range_across_methods": {"eV": 0.32, "percent_of_their_mean": 24}, "zero-point_change_eV": -0.1, "rates": {"100 °C": {"prefactor_THz": 4400.0, "log10_of_the_rate_per_second": {"r²SCAN": -0.3, "HSE06": -0.9, "DD-PBE0": -3.0, "HISS": -4.6, "HSE06, relaxed": -0.8}, "range_in_decades": 4.3, "H's_rate_over_D's": 5.9}, "250 °C": {"prefactor_THz": 880.0, "log10_of_the_rate_per_second": {"r²SCAN": 3.6, "HSE06": 3.1, "DD-PBE0": 1.7, "HISS": 0.5, "HSE06, relaxed": 3.2}, "range_in_decades": 3.1, "H's_rate_over_D's": 2.5}, "400 °C": {"prefactor_THz": 500.0, "log10_of_the_rate_per_second": {"r²SCAN": 5.9, "HSE06": 5.5, "DD-PBE0": 4.4, "HISS": 3.5, "HSE06, relaxed": 5.6}, "range_in_decades": 2.4, "H's_rate_over_D's": 2.0}}}]}], "note_on_the_runs": "A run of rough relaxations has up to four, with the time of all and the steps of the longest.", "run_times": ["rough r²SCAN relaxations of a search, in our DFT code, 17 runs (169 atoms): 102 to 618 s each on 8 vCPUs (AMD EPYC).", "rough r²SCAN bands, with their saddles and descents, in our DFT code, 51 runs (169 atoms): 173 to 2,530 s each on 8 vCPUs (AMD EPYC, Intel Xeon).", "a rough r²SCAN saddle and its descents, in our DFT code (169 atoms): 415 s on 4 vCPUs (AMD EPYC).", "r²SCAN saddle search and single point, in our DFT code, 7 runs (169 atoms): 228 to 403 s each on 8 vCPUs (AMD EPYC, AMD EPYC 9755).", "single points in HSE06, DD-PBE0, HISS, with the search for lower states, in our DFT code, 3 runs (169 atoms): 42 to 43 s each on one H100.", "HSE06 saddle search and single point, in our DFT code, 2 runs (169 atoms): 35 s each on one H100.", "r²SCAN relaxation and single point, in our DFT code, 6 runs (169 atoms): 270 to 417 s each on 8 vCPUs (AMD EPYC, AMD EPYC 9755).", "HSE06 relaxation and single point, in our DFT code (169 atoms): 25 s on one H100.", "the whole cell's rough r²SCAN force constants, by finite differences, in our DFT code, 5 runs (169 atoms): 206 to 236 s each on one H100.", "single points in HSE06, DD-PBE0, HISS, with the search for lower states, in our DFT code, 9 runs (169 atoms): 50 to 72 s each on one H200.", "HSE06 saddle search and single point, in our DFT code, 4 runs (169 atoms): 32 to 36 s each on one H200.", "HSE06 relaxation and single point, in our DFT code, 5 runs (169 atoms): 24 to 33 s each on one H200.", "the whole cell's rough r²SCAN force constants, by finite differences, in our DFT code, 5 runs (169 atoms): 209 to 265 s each on one H200.", "single point with r²SCAN, then the RPA, in our DFT code, 2 runs (169 atoms): 129 s each on one H200.", "single points in r²SCAN, HSE06, DD-PBE0, HISS, with the search for lower states, in our DFT code, 4 runs (169 atoms): 48 to 91 s each on one H100."]}